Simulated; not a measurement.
{"formula": "Sc4Ir2Cu", "space_group": "R-3m", "property": "Bader charges", "method": {"name": "r²SCAN, with Bader's analysis of the density", "program": "our DFT code", "known_error": "In our tests on over 100 crystals, our DFT code's and VASP's mean charges of an element differed by 0.01 e in the median, and by about 0.3 e at most, in perchlorates, where our DFT code's match a calculation with all the electrons."}, "notes": ["A Bader charge is not an oxidation state: in a salt it's usually smaller, and in an alloy it also counts how the atoms share the space.", "Our own script averages the atoms' charges, and gives any maximum of the density on a bond between two like atoms of a non-metal or metalloid to those atoms.", "Electrons between the atoms, as in an electride, count as an atom's unless the density has a maximum there.", "The values leave out spin–orbit coupling."], "values": {"mean_charges_e": {"Sc": 1.53, "Ir": -2.64, "Cu": -0.83}, "mean_basin_volumes_Å3": {"Sc": 11.4, "Ir": 33.6, "Cu": 17.7}}, "structure": {"cell": {"a": 4.538, "c": 21.947}, "sites": [["Sc", "6c", 0, 0, 0.128], ["Sc", "6c", 0, 0, 0.3787], ["Ir", "6c", 0, 0, 0.2525], ["Cu", "3a", 0, 0, 0]], "relaxed_in": "r²SCAN", "starting_structure": "a calculated one from the Alexandria database"}, "ground_state": {"method": "r²SCAN", "program": "our DFT code", "energy_above_hull_meV_per_atom": 4, "magnetic_order": "none"}, "run_times": {"this_property": ["Our DFT code, r²SCAN single point with Bader charges (7 atoms, 864 k-points): 22 s on 4 vCPUs (AMD EPYC)."]}}